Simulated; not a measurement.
{"material": "amorphous SiO₂/largely crystalline HfO₂ with an oxide layer of 50% Ac and 50% Tl, at 3.6×10¹⁴ cations/cm²", "family": "thinner and thicker dipole layers between amorphous silica and largely crystalline hafnia", "design": {"dopant": "Ac", "codopant": "Tl", "share": 50, "cations": 4}, "added_cations_1e14_per_cm2": {"Ac": 1.81, "Tl": 1.81}, "method": "Learned potentials made this structure. NEP89 quenched the two films, and PET-MAD relaxed them, and then, with every mass set to 25 u, melted the middle of the stack at 5000 K, held it at 3200 K for 4.5 ps, cooled it to 1400 K in 9 ps and then to 100 K, and relaxed it. r²SCAN at 500 eV (PAW, Γ point, dipole correction) then relaxed it for up to 12 steps, towards 0.12 eV/Å. Atoms tagged 0 stayed where the potentials put them, and those tagged 2 moved as one body. The undoped stacks' and crystalline oxides' values were calculated beforehand in the DFT code, with the same PAW files. A threshold shift is the vacuum step of a blank, which is the same stack with a layer of HfO₂, less this stack's. The blank's layer has as many cations as this one. What HSE06 adds to the blank is taken from a blank with eight. No cell was tested for whether bonds still join the silica to the hafnia.", "check_against_measurements": "At this dose the method failed its check. With La, Al and Y, mean shifts from the blank were 0.165 V off, where predicting no shift gives 0.166, though the three came out in the measured order. From the stack with no layer, which wasn't the check's zero, they were 0.05 V off. The measured values were interpolated or scaled from other doses, and the other elements and quantities are unchecked at this one. No measured shift was compared for Ac. No measured shift was compared for Tl.", "limits": "There is no silicon channel, gate metal or fixed charge, and the layer was put at the interface by hand. The potentials have no explicit long-range electrostatics. PET-MAD's energies favour large dipoles more than r²SCAN's do, so it probably exaggerates differences between layers. The slab's free faces can set its gap. The melt's height is fixed by an assumed volume for each oxide, which the added thickness mostly repeats.", "note": "This is one small glass. Its step scatters from glass to glass by 0.6 to 1.2 V, depending on the layer, so only the mean of many is a prediction. A state's shares are as the DFT code divides it among the atoms, and another division would give other shares.", "zero_of_the_shifts": "The blank only adds HfO₂ to HfO₂, which should shift nothing, yet its vacuum step lies 0.21 ± 0.05 V from that of the stack with no layer, for an unknown cause. So the zero of these shifts is unsure by about that much, and those from the blank were mostly more negative than the measured ones.", "threshold_shift_of_all_cells_V": {"mean": -0.551, "standard_error": 0.073, "cells": 127, "mean_from_the_stack_with_no_layer": -0.332}, "r2SCAN": {"vacuum_step_hafnia_less_silica_eV": 0.17, "slab_gap_eV": 2.952, "highest_filled_state_shares": {"O": 0.95, "Si": 0.0, "Hf": 0.04, "Ac": 0.01, "Tl": 0.0}, "lowest_empty_state_shares": {"O": 0.3, "Si": 0.02, "Hf": 0.02, "Ac": 0.0, "Tl": 0.65}, "threshold_shift_V": -1.358, "largest_force_left_eV_per_angstrom": 0.088, "dopants": {"Ac": {"effective_coordination_number": 5.59, "oxygen_bond_angstrom": 2.522, "share_of_its_oxygens_on_Si": 0.3, "share_of_its_oxygens_on_Hf": 0.7}, "Tl": {"effective_coordination_number": 5.92, "oxygen_bond_angstrom": 2.91, "share_of_its_oxygens_on_Si": 0.86, "share_of_its_oxygens_on_Hf": 0.14}}, "Si_O_Si_bridges": 45, "oxygens_on_one_Si": 6, "O_O_bonds": 0}, "structure_from_the_learned_potentials": {"cell_angstrom": [10.5, 10.5, 28.0], "elements": "O O O O O O Si O O O O O Si Si O O Si O O Si O O Si Si O O O Si O Si Si O O O O O Si O O O Si O O Si Si Si O Si Si Si Si Si O O Si Si O O O O O Si O O Si O O O O O O O Hf O Hf Hf O Hf Hf Hf O Hf O O O O O O O Hf Hf O Hf Hf O O O O Hf O O O Hf O O O O Hf O O O O O Hf O O O Hf Hf Hf O Hf O O O Hf Hf O O O O O O O O O O Hf Hf O O O Hf O Ac Tl O Tl O Ac O O", "tags": "11011101000011110100001111110101011001101010001011111001111110011000000121112121222212212121211121221121211211122111211112222122112212222121112211111111", "positions_angstrom": [[8.75, 1.708, 11.966], [2.649, 10.143, 12.417], [5.738, 10.232, 6.227], [5.158, 4.044, 12.575], [3.347, 5.896, 13.048], [4.269, 0.688, 10.639], [6.43, 6.566, 7.455], [0.356, 5.596, 11.5], [1.25, 0.537, 7.34], [0.655, 1.933, 5.219], [3.642, 8.702, 6.665], [6.142, 5.999, 8.977], [5.554, 2.527, 12.961], [4.936, 6.604, 9.976], [10.052, 1.369, 8.994], [5.29, 9.852, 12.657], [0.728, 7.141, 7.856], [2.243, 1.821, 9.377], [9.621, 7.134, 5.309], [8.644, 1.46, 8.194], [10.139, 5.967, 7.613], [3.02, 0.403, 5.547], [3.816, 4.794, 12.019], [9.769, 0.018, 14.387], [9.324, 9.543, 13.155], [8.575, 0.755, 15.15], [9.254, 7.769, 11.115], [0.976, 4.199, 12.187], [0.461, 9.756, 5.114], [5.634, 8.245, 12.695], [0.999, 1.764, 8.376], [4.239, 5.285, 10.535], [2.16, 6.698, 7.203], [0.804, 7.22, 9.456], [6.315, 1.922, 11.64], [4.944, 6.432, 6.74], [1.363, 0.512, 5.723], [7.729, 2.009, 9.496], [7.25, 8.119, 12.71], [7.773, 0.113, 7.968], [3.221, 0.512, 9.448], [8.379, 9.39, 5.797], [6.281, 2.318, 14.336], [7.14, 9.61, 6.854], [4.124, 10.233, 6.604], [3.674, 7.267, 7.376], [0.129, 9.814, 15.539], [10.28, 2.947, 6.204], [0.265, 7.13, 10.971], [8.427, 8.92, 11.967], [1.601, 9.654, 11.302], [7.593, 1.22, 10.961], [0.303, 2.931, 11.374], [0.056, 8.493, 7.26], [9.87, 8.713, 5.808], [4.086, 0.315, 12.205], [0.379, 0.215, 11.24], [1.208, 8.168, 11.768], [2.528, 3.86, 11.79], [0.66, 4.04, 13.714], [0.185, 1.207, 13.602], [9.252, 5.818, 6.257], [8.962, 2.128, 6.742], [5.29, 7.561, 11.223], [10.347, 1.53, 12.026], [9.746, 4.379, 5.613], [3.961, 7.389, 8.971], [6.796, 8.162, 7.518], [7.65, 5.815, 6.662], [4.055, 0.388, 8.098], [0.745, 3.134, 7.52], [2.297, 9.721, 9.828], [5.387, 6.764, 21.356], [10.346, 4.664, 17.624], [3.765, 6.328, 14.935], [8.905, 6.103, 17.55], [5.386, 2.88, 22.829], [7.045, 8.662, 18.696], [3.636, 4.176, 22.459], [2.086, 9.334, 16.069], [1.887, 2.88, 22.832], [7.138, 9.427, 22.457], [0.137, 0.397, 21.071], [7.136, 2.926, 20.875], [4.981, 7.731, 14.031], [5.389, 8.132, 22.827], [5.386, 0.072, 22.881], [2.195, 7.464, 15.483], [3.634, 2.925, 20.874], [1.749, 5.825, 17.343], [3.637, 9.426, 22.457], [0.065, 1.872, 17.016], [7.134, 4.176, 22.459], [0.329, 2.929, 18.687], [5.321, 9.506, 19.046], [5.152, 4.137, 18.596], [3.637, 0.398, 21.067], [9.137, 9.659, 18.616], [8.884, 6.762, 21.357], [0.14, 8.177, 20.87], [1.838, 6.996, 19.209], [8.878, 2.005, 19.107], [0.137, 9.424, 22.458], [2.112, 4.131, 18.454], [3.638, 5.649, 21.07], [3.726, 6.553, 17.427], [5.377, 1.707, 19.262], [1.886, 6.762, 21.355], [1.874, 1.717, 19.254], [4.016, 9.112, 16.81], [7.226, 2.046, 17.052], [8.887, 8.131, 22.828], [8.886, 0.073, 22.886], [6.906, 2.949, 18.779], [5.388, 5.39, 15.651], [2.49, 4.839, 15.77], [0.137, 2.924, 20.877], [8.75, 0.706, 17.215], [0.217, 8.424, 18.821], [3.628, 2.744, 18.698], [3.787, 2.144, 16.855], [5.388, 1.513, 21.356], [3.638, 8.175, 20.872], [1.886, 5.322, 22.882], [5.386, 5.322, 22.884], [5.664, 5.761, 17.544], [1.886, 1.512, 21.359], [8.888, 2.881, 22.832], [7.205, 7.199, 17.199], [2.844, 0.325, 15.105], [8.883, 5.322, 22.885], [7.135, 5.648, 21.069], [0.091, 7.23, 17.169], [7.14, 8.177, 20.871], [1.886, 8.13, 22.826], [7.139, 0.4, 21.069], [1.887, 0.072, 22.884], [3.781, 8.309, 18.652], [0.136, 4.176, 22.461], [7.152, 9.937, 17.136], [5.486, 7.032, 19.207], [8.951, 7.027, 19.254], [8.888, 1.514, 21.36], [0.134, 5.648, 21.071], [1.844, 2.541, 15.256], [7.998, 4.607, 10.814], [4.147, 1.681, 13.07], [8.02, 3.666, 15.121], [1.823, 9.381, 18.132], [5.297, 0.488, 15.943], [7.772, 10.088, 10.978], [7.527, 4.7, 17.95]]}, "structure_after_r2SCAN": {"cell_angstrom": [10.5, 10.5, 28.0], "elements": "O O O O O O Si O O O O O Si Si O O Si O O Si O O Si Si O O O Si O Si Si O O O O O Si O O O Si O O Si Si Si O Si Si Si Si Si O O Si Si O O O O O Si O O Si O O O O O O O Hf O Hf Hf O Hf Hf Hf O Hf O O O O O O O Hf Hf O Hf Hf O O O O Hf O O O Hf O O O O Hf O O O O O Hf O O O Hf Hf Hf O Hf O O O Hf Hf O O O O O O O O O O Hf Hf O O O Hf O Ac Tl O Tl O Ac O O", "tags": "11011101000011110100001111110101011001101010001011111001111110011000000121112121222212212121211121221121211211122111211112222122112212222121112211111111", "positions_angstrom": [[9.013, 1.926, 11.909], [2.885, 10.324, 12.491], [5.738, 10.232, 6.227], [5.488, 4.148, 12.539], [3.678, 5.864, 13.351], [4.341, 1.012, 10.636], [6.43, 6.566, 7.455], [0.657, 5.72, 11.529], [1.25, 0.537, 7.34], [0.655, 1.933, 5.219], [3.642, 8.702, 6.665], [6.142, 5.999, 8.977], [5.857, 2.639, 13.029], [4.998, 6.672, 9.984], [10.067, 1.334, 8.988], [5.514, 9.99, 12.398], [0.728, 7.141, 7.856], [2.265, 1.898, 9.33], [9.621, 7.134, 5.309], [8.644, 1.46, 8.194], [10.139, 5.967, 7.613], [3.02, 0.403, 5.547], [4.064, 4.877, 12.189], [10.115, 0.27, 14.504], [9.469, 9.789, 13.336], [9.062, 1.068, 15.401], [9.543, 7.924, 11.311], [1.212, 4.334, 12.282], [0.461, 9.756, 5.114], [5.844, 8.409, 12.582], [0.999, 1.764, 8.376], [4.262, 5.454, 10.693], [2.16, 6.698, 7.203], [0.84, 7.299, 9.448], [6.571, 1.964, 11.732], [4.944, 6.432, 6.74], [1.363, 0.512, 5.723], [7.787, 2.047, 9.484], [7.455, 8.264, 12.702], [7.773, 0.113, 7.968], [3.311, 0.657, 9.474], [8.379, 9.39, 5.797], [6.594, 2.569, 14.415], [7.14, 9.61, 6.854], [4.124, 10.233, 6.604], [3.674, 7.267, 7.376], [0.635, 10.036, 15.48], [10.28, 2.947, 6.204], [0.51, 7.253, 11.026], [8.688, 9.1, 12.097], [1.833, 9.785, 11.401], [7.837, 1.337, 10.983], [0.599, 3.075, 11.412], [0.056, 8.493, 7.26], [9.87, 8.713, 5.808], [4.308, 0.52, 12.19], [0.586, 0.321, 11.32], [1.525, 8.257, 11.78], [2.781, 3.919, 12.039], [0.78, 4.269, 13.785], [0.458, 1.43, 13.627], [9.252, 5.818, 6.257], [8.962, 2.128, 6.742], [5.522, 7.668, 11.133], [10.598, 1.69, 12.062], [9.746, 4.379, 5.613], [3.961, 7.389, 8.971], [6.796, 8.162, 7.518], [7.65, 5.815, 6.662], [4.055, 0.388, 8.098], [0.745, 3.134, 7.52], [2.493, 9.828, 9.915], [5.868, 7.358, 21.581], [10.774, 5.191, 17.878], [4.145, 6.628, 15.12], [9.369, 6.674, 17.77], [5.867, 3.474, 23.054], [7.473, 9.21, 18.934], [4.117, 4.77, 22.684], [2.53, 9.725, 16.211], [2.368, 3.474, 23.057], [7.618, 10.021, 22.682], [0.618, 0.991, 21.296], [7.617, 3.52, 21.1], [5.161, 7.932, 13.912], [5.87, 8.726, 23.052], [5.867, 0.666, 23.106], [2.659, 7.838, 15.659], [4.115, 3.519, 21.099], [2.181, 6.309, 17.574], [4.117, 10.02, 22.682], [0.52, 2.35, 17.256], [7.615, 4.77, 22.684], [0.786, 3.453, 18.918], [5.724, 10.055, 19.197], [5.628, 4.698, 18.805], [4.117, 0.992, 21.292], [9.653, 10.228, 18.804], [9.365, 7.356, 21.582], [0.621, 8.77, 21.096], [2.324, 7.58, 19.434], [9.333, 2.575, 19.341], [0.618, 10.018, 22.683], [2.54, 4.7, 18.767], [4.118, 6.242, 21.295], [4.168, 6.977, 17.658], [5.846, 2.282, 19.459], [2.367, 7.356, 21.58], [2.344, 2.271, 19.49], [4.47, 9.472, 16.958], [7.696, 2.65, 17.234], [9.368, 8.725, 23.053], [9.367, 0.667, 23.111], [7.376, 3.52, 19.001], [5.851, 5.827, 15.86], [2.819, 5.247, 16.011], [0.618, 3.518, 21.102], [9.184, 1.262, 17.439], [0.695, 8.977, 19.036], [4.072, 3.332, 18.925], [4.116, 2.741, 17.084], [5.868, 2.107, 21.582], [4.118, 8.769, 21.097], [2.367, 5.916, 23.107], [5.867, 5.916, 23.109], [6.13, 6.311, 17.752], [2.367, 2.106, 21.584], [9.369, 3.475, 23.057], [7.672, 7.759, 17.413], [3.27, 0.776, 15.341], [9.364, 5.916, 23.11], [7.616, 6.242, 21.294], [0.568, 7.76, 17.395], [7.621, 8.771, 21.096], [2.367, 8.724, 23.051], [7.62, 0.994, 21.294], [2.368, 0.665, 23.11], [4.212, 8.803, 18.835], [0.616, 4.77, 22.686], [7.598, 10.507, 17.437], [5.96, 7.593, 19.411], [9.428, 7.589, 19.476], [9.369, 2.107, 21.585], [0.615, 6.242, 21.296], [2.154, 2.943, 15.418], [8.222, 4.869, 11.463], [4.452, 1.815, 13.137], [8.09, 4.234, 15.266], [2.28, 9.903, 18.262], [5.654, 1.033, 16.356], [8.091, 10.22, 11.031], [7.988, 5.269, 18.161]]}, "run_times": ["melt and quench of 2 cells with the learned potential PET-MAD, 64 runs (152 atoms): 2,760 to 8,044 s each on 4 vCPUs (AMD EPYC).", "r²SCAN relaxation, 127 runs (152 atoms): 263 to 1,882 s each on 16 vCPUs (AMD EPYC, Intel Xeon).", "HSE06 single point, 4 runs (152 atoms): 665 to 1,235 s each on 16 vCPUs (AMD EPYC, Intel Xeon)."]}